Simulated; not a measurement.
{"formula": "KCoH3", "space_group": "P6_3/mmc", "property": "magnetic moments under pressure", "method": {"name": "r²SCAN, from cells of slightly less and more volume with the shape and atoms relaxed, at 0 K", "program": "dft", "known_error": "In our tests of r²SCAN on three strongly magnetic metals, the net moment's fall with pressure was within 12% of the measured one in two of them, but three times too small in YFe₂, and in 29 crystals whose d ln m/d ln V was 1 or more, another meta-GGA found no magnetic order in half, and typically differed by a factor of two in the rest."}, "notes": ["The remaining notes are on the crystal's structure and ground state.", "r²SCAN can give a metal moments that are too large, or that the real one lacks, and can choose the wrong order."], "caution": "Some of these results are doubtful; see the notes after them.", "values": {"hydrostatic_bulk_modulus_GPa": 30.6}, "structure": {"cell": {"a": 5.58, "c": 4.571}, "sites": [["K", "2c", "1/3", "2/3", 0.25], ["Co", "2a", 0, 0, 0], ["H", "6h", 0.8726, 0.7452, 0.25]], "relaxed_in": "r²SCAN", "starting_structure": "a calculated one, made by putting other elements into a structure from the Materials Project or the Crystallography Open Database and relaxing it with the learned potential PET-OMat"}, "ground_state": {"method": "r²SCAN", "program": "dft", "energy_above_hull_meV_per_atom": 0, "magnetic_order": "antiferromagnetic", "kind_of_order_is_decided_in_this_method": false}, "notes_on_the_results": {"notes": ["With 2% less and more volume (steps of 0.02 in ln V), and the shape and atoms relaxed, in the same magnetic order, the pressure changes by +0.64 and −0.58 GPa, which is a bulk modulus of 30.6 GPa. Each 1% of volume changes a by 0.43% and c by 0.14%.", "The integral of the spin density's size, which is 0.25 μB per atom, changes by −0.35% when squeezed and by +0.34% when stretched, so d ln m/d ln V is 0.17.", "Its elastic constants didn't settle whether the structure is mechanically stable, and these results are for it with its symmetry kept.", "The remaining notes are on the crystal's structure and ground state.", "The magnetic order is undecided, since the lowest states are too close to rank with confidence.", "The ground state's bands, in r²SCAN, touch or overlap only slightly, and that functional can close a real gap."]}, "run_times": {"this_property": ["r²SCAN relaxation in a fixed cell, 6 runs (20 atoms, 378 k-points, spin-polarised): from 17 s (1 step) to 38 s (3 steps) on 16 vCPUs (Intel Xeon), summing to 3.0 min."]}}